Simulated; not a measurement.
{"fragment": "ScBr2", "formula": "ScBr2", "face": "ScSi(010)", "about": "Part of a network of reactions for the thermal atomic layer deposition of ScSi on itself. The slab was cut from the crystal at rev-vdW-DF2's lattice (a = 3.975, b = 9.870, c = 3.658 Å), and is 7.6 Å thick, with its lowest 50% of atoms held and Sc and Si outermost. In rev-vdW-DF2 it had the lowest surface energy of 26 endings of 9 low-index faces that aren't polar, each in its smallest cell, at chemical potentials midway between those of the film's equilibria with its two neighbouring solids. In rev-vdW-DF2's tests of this slab with Cl, CO and an adatom, a finer k-mesh than the energies' moved an energy of adsorption by up to 0.01 eV (0.6%), a wider cell (where the site was the same) by 0.007 eV (0.3%), and more held layers by 0.02 eV (1.1%), where the percentages are of those energies' mean size. Its low work function can bring the program's warning of density in the vacuum, but 7.5 Å more vacuum moved the energies of HN(CH₃)₂, CH₃ and Br by at most 0.001 eV (0.1% of their binding).", "method": "Plane-wave PAW DFT. rev-vdW-DF2 made the structures and vibrations, from starts that learned potentials proposed, and r²SCAN+rVV10, optB88-vdW and RPBE are single points on those structures. optB88-vdW is close kin to rev-vdW-DF2, so their agreement shows little, and RPBE has no dispersion, so it binds large fragments too weakly. A star marks what is adsorbed. Each fragment is alone in its cell on a clean face, where a film that grows is crowded and rough. Energies are electronic, with no zero-point energy unless they say so. The slab is Sc32Si32, with its lowest 32 atoms held, in a cell of 1.16 nm² by 22.5 Å, with a dipole correction. Its k-mesh is 2×2 shifted for structures and 3×3 for energies, which are extrapolated from a Gaussian smearing of 0.2 eV. Each energy had a search for lower electronic states. rev-vdW-DF2's also tested for a magnet, and the other methods have spin only where it found one. Free molecules and solids were relaxed in rev-vdW-DF2 too, in cells and meshes of their own, and each method has one cutoff for them and the slab. Atoms count as bonded within 1.22 times the sum of their covalent radii plus 0.1 Å, and hollows of different stacking aren't told apart. Wavenumbers are with the slab held still, so by the reduced mass the stretch of a bond to one of its atoms is too low, by up to about half where that atom is much the lighter.", "search": "The learned potential PET-MAD relaxed 112 starts, which were made by docking it at random sites. It then tried 64 changes to the lowest. Another learned potential relaxed 144 more starts. DFT relaxed 4 of the proposed structures.", "known_errors": ["Against 9 binding energies of H, O and small molecules on Ru, Rh and Ir, derived from measurements, the mean absolute error was 0.33 eV (29% of the mean size) in rev-vdW-DF2, 0.49 (43%) in r²SCAN+rVV10, 0.33 (29%) in optB88-vdW and 0.29 (25%) in RPBE. In rev-vdW-DF2, all of them were too strong. RPBE's error is mostly that of NH₃ and two alkanes, which it binds too weakly or not at all. In rev-vdW-DF2, 7 differences between them of over 0.2 eV (0.61 on average) were 25% off, and 100% had the right sign. So rev-vdW-DF2 missed our pass mark (0.2 eV and 25%, with differences under 50% off and 85% right in sign). Trends between faces are barely tested. No measured case had a halogen, a precursor or a large ligand, or was on Mo or a compound.", "In all 26 whole reactions that were checked against tabulated enthalpies (of metal halides, carbonyls and RuO₄), all four methods put the way from the gaseous precursor to the film too far uphill, by a mean 1.6 to 1.9 eV a molecule (47% to 57% of the mean size). Their spread doesn't show this error, and how it's shared among the steps is unknown.", "A random 75 early fragments were searched again, about three times as hard and from another seed. In rev-vdW-DF2 that found a state over 0.1 eV lower (3% of a mean formation energy) in 6 of them, by at most 0.8 eV. The larger ones among them had had about 50 to 65 starts on PET-MAD, where later ones have 112."], "formation_energy_eV": {"reaction": "Sc(solid) + 2 HBr(g) → ScBr2* + H2(g)", "rev-vdW-DF2": -5.18, "r²SCAN+rVV10": -5.64, "optB88-vdW": -5.43, "RPBE": -4.55, "range": "1.09 eV, 21% of their mean size (0.46 eV without RPBE)", "signs": "agree"}, "in_rev-vdW-DF2": {"bonded": "Sc to 4 Sc and 1 Si; Br to 1 Sc (×2)", "bonds_to_the_slab_Å": {"Sc1–Si(s)": [2.6], "Sc1–Sc(s)": [3.37, 3.37, 3.4, 3.41], "Br2–Sc(s)": [2.74], "Br3–Sc(s)": [2.74]}, "own_bonds_Å": {"Sc1–Br2": 2.6, "Sc1–Br3": 2.6}, "bader_charge_e": -0.4, "bader_charges_e": {"Sc1": 1.1, "Br2": -0.75, "Br3": -0.75}, "work_function_eV": {"clean": 2.93, "with_it": 3.56}, "d_band_centre_of_the_bonded_atoms_when_clean_eV": 1.38, "moment_of_the_cell_μB": 1.81, "largest_move_of_a_slab_atom_Å": 0.12, "wavenumbers_cm-1": "33 33 50 53 97 104 136 227 278", "poses_and_their_eV_above_it_on_the_structures_mesh": [["Sc to 4 Sc and 1 Si; Br to 1 Sc (×2)", 0.0], ["Sc to 4 Sc and 1 Si; Br to 1 Sc (×2)", 0.19]], "structure_Å": "Sc1 0.00 0.00 2.14; Br2 0.14 -2.50 2.85; Br3 -0.14 2.50 2.85; Si(s) 0.00 0.00 -0.46; Sc(s) 0.22 -2.69 0.12; Sc(s) -0.22 2.69 0.12; Sc(s) -2.68 0.00 0.04; Sc(s) 2.68 0.00 0.04"}, "run_times": ["a search for a fragment's poses with the learned potential PET-MAD (67 atoms): 253 s on 16 vCPUs (Intel Xeon).", "relaxations with a learned potential, and not DFT (67 atoms): 20 s on one shared H100.", "rev-vdW-DF2 relaxation of a slab, 5 runs (64 to 67 atoms): 66 to 304 s each on 16 vCPUs (AMD EPYC, Intel Xeon).", "rev-vdW-DF2 single point on a slab, with a search for lower electronic states, 3 runs (64 to 67 atoms): 38 to 219 s each on 16 vCPUs (AMD EPYC, Intel Xeon).", "r²SCAN+rVV10 single point on a slab, with a search for lower electronic states, 2 runs (64 to 67 atoms): 267 to 270 s each on 16 vCPUs (AMD EPYC, Intel Xeon).", "optB88-vdW single point on a slab, with a search for lower electronic states, 2 runs (64 to 67 atoms): 47 to 139 s each on 16 vCPUs (AMD EPYC).", "RPBE single point on a slab, with a search for lower electronic states, 2 runs (64 to 67 atoms): 60 to 258 s each on 16 vCPUs (Intel Xeon).", "rev-vdW-DF2 force constants of an adsorbate by finite differences in the DFT code (67 atoms): 266 s on 16 vCPUs (AMD EPYC)."]}